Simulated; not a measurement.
{"formula": "Mn3Fe5", "space_group": "Cmmm", "property": "electric field gradients and quadrupole couplings", "method": {"name": "r²SCAN", "program": "dft", "known_error": "In our tests on 74 crystals, none a known magnet or with a U, 83 quadrupole couplings lay typically 10% from the measured ones, but small ones can be far off, and in four salts with nearly degenerate d orbitals Fe's Mössbauer splittings were mostly 1.6 to 3 times too large."}, "notes": ["The gradients are for atoms at rest. Vzz is the tensor's principal value of largest size. A coupling is the size of eQVzz/h, for the isotope's tabulated quadrupole moment Q (Stone, IAEA, INDC(NDS)-0833, 2021). A site's number counts its element's sites in the structure's order.", "The gradients are those of the magnetic state, whose order, uneven filling of the orbitals or slight distortion can give a site a gradient or an asymmetry that the structure's symmetry forbids. Where it makes a site's atoms differ, the largest is given. An NQR line leaves out the hyperfine field of that order, which would split it.", "The remaining notes are on the crystal's structure and ground state.", "r²SCAN puts the magnetic metals Cr, Fe and Co too low in energy beside many of their compounds, so one that has been made can seem unstable, most of all where that element is among its competing phases.", "r²SCAN can give a metal moments that are too large, or that the real one lacks, and can choose the wrong order.", "r²SCAN's large moments on Mn made several metals' volumes over 5% too large in our tests."], "caution": "Some of these results are doubtful; see the notes after them.", "structure": {"cell": {"a": 7.966, "b": 8.199, "c": 3.022}, "sites": [["Mn", "2a", 0, 0, 0], ["Mn", "4h", 0.2468, 0, 0.5], ["Fe", "2b", 0.5, 0, 0], ["Fe", "4e", 0.25, 0.25, 0], ["Fe", "4j", 0, 0.2588, 0.5]], "relaxed_in": "r²SCAN", "starting_structure": "a calculated one from the Alexandria database"}, "values": {"sites": {"Mn1": {"Vzz_1e21_V_per_m2": -1.32, "asymmetry": 0.29, "Vzz_axis": "along a", "isotope": "55Mn", "quadrupole_coupling_size_MHz": 10.6, "highest_NQR_line_MHz": 3.11}, "Mn2": {"Vzz_1e21_V_per_m2": 2.24, "asymmetry": 0.47, "Vzz_axis": "along a", "isotope": "55Mn", "quadrupole_coupling_size_MHz": 17.9, "highest_NQR_line_MHz": 5.15}, "Fe1": {"Vzz_1e21_V_per_m2": -1.46, "asymmetry": 0.42}, "Fe2": {"Vzz_1e21_V_per_m2": 2.9, "asymmetry": 0.37}, "Fe3": {"Vzz_1e21_V_per_m2": -3.22, "asymmetry": 0.62}}}, "ground_state": {"method": "r²SCAN", "program": "dft", "energy_above_hull_meV_per_atom": 83, "magnetic_order": "ferrimagnetic"}, "notes_on_the_results": {"notes": ["By Löwdin's projections, Mn1's d orbitals hold 5.58 electrons, and dxy + dx²−y² − (dxz + dyz)/2 − dz² is −0.03, with z along the axis of Vzz; Mn2's d orbitals hold 5.80 electrons, and dxy + dx²−y² − (dxz + dyz)/2 − dz² is +0.07, with z along the axis of Vzz. These counts move charge from anions to cations, so they compare only between sites with like neighbours, and to about 0.03 electron. A positive imbalance makes Vzz more positive, but uneven p orbitals, which aren't counted, often outweigh it.", "At Fe1, Fe2 and Fe3, a coarser mesh of k-points may change the gradient by up to a quarter, or by 0.04 × 10²¹ V/m² where it is small.", "The remaining notes are on the crystal's structure and ground state.", "The crystal's relaxation moved far from the starting structure."]}, "run_times": {"this_property": ["r²SCAN single point with electric field gradients, 2 runs (8 atoms, spin-polarised): 52 s (1,792 k-points) and 1.7 min (3,724 k-points) on 16 vCPUs (AMD EPYC).", "r²SCAN single point (8 atoms, 900 k-points, spin-polarised): 36 s on 16 vCPUs (AMD EPYC).", "Together these used 50 vCPU-minutes."]}}